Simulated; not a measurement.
{"formula": "Mg2Cd3Se5", "space_group": "I-4m2", "property": "point defect", "of": {"defect": "interstitial Se"}, "method": {"name": "HSE06 supercell at one k-point, with the atoms held where r²SCAN+rVV10 left them after a search in PBEsol, and corrected for its size", "program": "VASP 6.6.1, with our DFT code for the band gap and the permittivities, and pydefect 0.10.1 for the correction"}, "notes": ["Charges from +2 to −2 were calculated, in a supercell of 50 atoms whose images lie 9.6 Å apart. There, at one mean-value k-point, away from Γ, VASP relaxed 18 defect structures with PBEsol, and then, with r²SCAN+rVV10, the best at each charge that the defect held. A relaxation stops, often at its first step in the second functional, once it is predicted to gain under 4 meV more in the first or 8 meV in the second, and that gain is counted. One that runs out of steps may have up to 50 meV left. The size correction (after Kumagai and Oba) uses a static permittivity of 8.2 to 8.4 by axis.", "Each charge's spin was chosen at a k-point that splits degenerate levels, and in PBEsol unless another came close there, so a higher one may be the true one. Only its likeliest places were calculated, so a lower one may have been missed. Only the nearest neighbours are listed, so longer bonds may be left out.", "The remaining notes are on the crystal's structure and ground state.", "The gap in r²SCAN+rVV10 is typically 20 to 30% too narrow, by our tests."], "caution": "Some of these results are doubtful; see the notes after them.", "values": {"host_band_gap_eV": 2.25, "stable_charges": [2, 1, 0], "transition_levels": [{"charges": "+2/+1", "above_valence_band_eV": 0.12, "below_conduction_band_eV": 2.13}, {"charges": "+1/0", "above_valence_band_eV": 0.45, "below_conduction_band_eV": 1.81}]}, "structure": {"cell": {"a": 4.272, "c": 30.034}, "sites": [["Mg", "4e", 0, 0, 0.4008], ["Cd", "2a", 0, 0, 0], ["Cd", "4e", 0, 0, 0.1984], ["Se", "2c", 0, 0.5, 0.25], ["Se", "4f", 0, 0.5, 0.0518], ["Se", "4f", 0, 0.5, 0.6466]], "relaxed_in": "r²SCAN+rVV10", "starting_structure": "a calculated one, made by putting other elements into a structure from the Materials Project or the Crystallography Open Database and relaxing it with the learned potential PET-OMat"}, "ground_state": {"method": "r²SCAN+rVV10", "program": "our DFT code", "energy_above_hull_meV_per_atom": 12, "magnetic_order": "none"}, "notes_on_the_results": {"notes": ["VASP then ran HSE06 on four of the defect's structures and on the perfect cell, with the atoms held. Those are the states that were stable in r²SCAN or might become so, and the hybrid hasn't tested any other charge. The valence-band top is the perfect cell's highest level, moved by r²SCAN's step from its k-point to the true top, and the gap of 2.3 eV is HSE06's by our DFT code.", "As the Fermi level rises through the gap, the defect's charge goes from +2 to +1, then 0. (+2/+1) lies 0.12 eV above the valence-band top and 2.13 eV below the conduction-band bottom. (+1/0) lies 0.45 eV above the valence-band top and 1.81 eV below the conduction-band bottom. No negative state was found to be stable in the gap.", "Counting from the valence-band top, the study from r²SCAN+rVV10's energies, in the same gap, has (+2/+1) at 0.08 eV; (+1/0) at 0.46 eV.", "At a charge of 0, it has 1 Se at 2.41 Å, 2 Cd at 2.60 to 2.92 Å and 1 Mg at 2.67 Å, and one Se atom has moved 1.2 Å away from it. At a charge of +1, with one unpaired electron and 73% of the atoms' spin on two Se, it has 1 Se at 2.34 Å and 1 Cd at 2.64 Å, and one Se atom has moved 0.9 Å away from it. At a charge of +2, it has 3 Se at 2.49 to 2.71 Å and 3 Cd at 2.91 to 2.93 Å.", "That near the valence-band top, and at so high a charge, (+2/+1) may not lie in the gap at all, given the error of the correction for the cell's size."], "on_the_method": {"known_error": "This sort of defect wasn't checked systematically, but donors' levels deeper than 0.1 eV were 0.3 eV from measured ones on average, and anion vacancies' 0.5 eV."}}, "run_times": {"this_property": ["Our DFT code, r²SCAN single point, 2 runs (10 atoms): 13 s (49 k-points) and 19 s (144 k-points) on 4 vCPUs (AMD EPYC).", "Our DFT code, r²SCAN single point with band energies, 2 runs (10 atoms, 49 k-points): 12 s (bands at 3 k-points) and 20 s (bands at 33 k-points) on 4 vCPUs (AMD EPYC).", "Our DFT code, HSE06 single point (10 atoms, 49 k-points): 53 s on 16 vCPUs (AMD EPYC).", "Our DFT code, r²SCAN single point with band energies (10 atoms, 81 k-points, bands at 4 k-points): 10 s on 4 vCPUs (Intel Xeon 6975P-C).", "Our DFT code, r²SCAN DFPT Γ-point phonons, permittivity and Born charges with their ground state (10 atoms, 81 k-points, further k-points of its own for the field's response): 3.2 min on 4 vCPUs (Intel Xeon 6975P-C).", "pydefect, finite-size charge corrections, 21 runs: 2 to 3 s each on 4 vCPUs (AMD EPYC), summing to 45 s.", "Its runs, timed or not, include those on the perfect crystal, and the semilocal search for the defect's structures."]}}